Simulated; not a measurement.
{"formula": "Rb2MnCl4F2", "space_group": "I4/mmm", "property": "Bader charges", "method": {"name": "r²SCAN+U+rVV10 (U = 1.7 eV on Mn), with Bader's analysis of the density", "program": "our DFT code", "known_error": "In our tests on over 100 crystals, our DFT code's and VASP's mean charges of an element differed by 0.01 e in the median, and by about 0.3 e at most, in perchlorates, where our DFT code's match a calculation with all the electrons."}, "notes": ["A Bader charge is not an oxidation state: in a salt it's usually smaller, and in an alloy it also counts how the atoms share the space.", "Our own script averages the atoms' charges, and gives any maximum of the density on a bond between two like atoms of a non-metal or metalloid to those atoms.", "The remaining notes are on the crystal's structure and ground state.", "In our tests on five chlorides and bromides, the gap in r²SCAN with a U was up to 1.5 eV too narrow. We have tested no fluoride, whose gap may be several eV too narrow.", "r²SCAN+U+rVV10 can choose the wrong magnetic order, or give one to a crystal that really has none."], "values": {"mean_charges_e": {"Rb": 0.88, "Mn": 1.87, "Cl": -0.57, "F": -0.68}, "mean_basin_volumes_Å3": {"Rb": 26.5, "Mn": 7.5, "Cl": 29.3, "F": 17.4}}, "structure": {"cell": {"a": 6.729, "c": 9.429}, "sites": [["Rb", "4d", 0, 0.5, 0.25], ["Mn", "2a", 0, 0, 0], ["Cl", "8h", 0.2409, 0.2409, 0], ["F", "4e", 0, 0, 0.1915]], "relaxed_in": "r²SCAN+U+rVV10 (U = 1.7 eV on Mn)", "starting_structure": "a calculated one, made by putting other elements into a structure from the Materials Project or the Crystallography Open Database and relaxing it with the learned potential PET-OMat"}, "ground_state": {"method": "r²SCAN+U+rVV10", "program": "our DFT code", "energy_above_hull_meV_per_atom": 38, "magnetic_order": "antiferromagnetic"}, "run_times": {"this_property": ["Our DFT code, r²SCAN+U+rVV10 single point with Bader charges (18 atoms, 96 k-points, spin-polarised): 36 s on 16 vCPUs (Intel Xeon)."]}}